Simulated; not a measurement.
{"formula": "BiSn4Se5", "space_group": "I4", "property": "relaxed structure and formation energy", "method": {"name": "r²SCAN+rVV10", "program": "dft"}, "notes": ["A learned potential took the relaxation's first steps, and DFT finished it. No distortion of lower symmetry was looked for, except any that an order of spins or orbitals brings, so the crystal may be unstable against one.", "The values with spin–orbit coupling rest on a further run, with no atom moved. All the others leave it out.", "The hull is built from a list of measured and predicted phases of these elements, in the same method. Most of those were relaxed by a learned potential and then loosely by DFT, which in a few left the potential's cell as it was.", "Without spin–orbit coupling, which lowers free atoms of Tl, Pb, Bi and Po, the cohesive energy is too high.", "The states at the Fermi level are averaged over about 0.1 eV.", "A label such as Se1 counts that element's sites, in the structure's order.", "The formation energy is relative to rhombohedral Bi, grey Sn and trigonal Se.", "Our list of phases has no other structure of this formula, so none was compared."], "caution": "Some of these results are doubtful; see the notes after them.", "structure": {"cell": {"a": 9.46, "c": 6.124}, "sites": [["Bi", "2a", 0, 0, 0], ["Sn", "8c", 0.1017, 0.2975, 0.5064], ["Se", "2a", 0, 0, 0.4863], ["Se", "8c", 0.1003, 0.2983, 0.0418]], "relaxed_in": "r²SCAN+rVV10", "before_relaxation": {"source": "a calculated one from the Alexandria database", "space_group": "I4", "cell": {"a": 9.603, "c": 6.096}, "sites": [["Bi", "2a", 0, 0, 0], ["Sn", "8c", 0.1013, 0.3003, 0.4981], ["Se", "2a", 0, 0, 0.4987], ["Se", "8c", 0.1002, 0.2985, 0.0094]]}}, "values": {"formation_energy_eV_per_atom": -0.371, "energy_above_hull_meV_per_atom": 85, "cohesive_energy_eV_per_atom": 3.36, "band_gap_eV": 0.0, "states_at_fermi_level_per_eV_per_atom": 0.3, "unenhanced_sommerfeld_coefficient_mJ_per_K2_per_mol_of_atoms": 0.7, "density_g_per_cm3": 6.54, "volume_Å3_per_atom": 27.41, "magnetic_order": "none", "formation_energy_with_spin_orbit_eV_per_atom": -0.365, "band_gap_with_spin_orbit_eV": 0.0, "states_at_fermi_level_with_spin_orbit_per_eV_per_atom": 0.26, "dimensions_of_bonding": 3, "is_polar": true, "nearest_neighbours_Å": {"Sn–Se": 2.85, "Bi–Se": 2.98}, "neighbours": {"Bi": "6 Se (1 at 2.98, 4 at 2.99 and 1 at 3.15 Å) [BiSe₆ octahedron, angles 85 to 95°]", "Sn": "6 Se at 2.85 to 3.28 Å [SnSe₆ octahedron, uneven bonds, angles 86 to 94°]", "Se1": "4 Sn at 2.98 Å and 2 Bi at 2.98 and 3.15 Å", "Se2": "5 Sn at 2.85 to 3.28 Å and 1 Bi at 2.99 Å"}, "lowest_mixture_of_other_formulas": [{"formula": "SnSe", "space_group": "Pnma", "share_of_atoms": 0.8, "formation_energy_eV_per_atom": -0.478, "structure_is_from": "the Materials Project"}, {"formula": "Bi2Se3", "space_group": "R-3m", "share_of_atoms": 0.167, "formation_energy_eV_per_atom": -0.439, "structure_is_from": "the Materials Project"}, {"formula": "Bi", "share_of_atoms": 0.033}], "energy_above_that_mixture_meV_per_atom": 85}, "notes_on_the_results": {"notes": ["In a separate calculation of its elastic constants at 0 K, a strain lowered the structure's energy, so it came out mechanically unstable. These values are for it undistorted.", "Through its 6 Se, Bi shares edges with 12 Sn, and corners with 2 Bi (Bi–Se–Bi 180°) and 4 Sn. Through its 6 Se, Sn shares edges with 3 Bi and 9 Sn, and corners with 1 Bi and 5 Sn (Sn–Se–Sn 172 to 179°).", "No lower state came from starting with parallel or opposed spins."], "on_the_method": {"known_error": "On compounds with a large volume per atom in our tests, it missed measured formation enthalpies by 0.06 eV per atom and volumes by 1.7% on average. Its competing phases and elements may have used any of our builds. Put on one zero, their energies agreed within 0.13 meV per atom in nine of ten, but about one magnetic run in fifty ended in another state."}}, "run_times": {"relaxation_and_ground_state": ["The learned potential PET-MAD, first guess at the structure, which DFT may not use (10 atoms): 13 s on 4 vCPUs (AMD EPYC).", "r²SCAN+rVV10 single point, 3 runs (10 atoms): from 11 s (32 k-points, spin-polarised) to 15 s (160 k-points, light settings) on 4 vCPUs (AMD EPYC), summing to 40 s.", "r²SCAN+rVV10 single point, 6 runs: from 9 s (10 atoms, 160 k-points, spin-polarised, light settings) to 33 s (20 atoms, 96 k-points, spin-polarised, light settings) on 16 vCPUs (AMD EPYC), summing to 1.7 min.", "r²SCAN+rVV10 relaxation (10 atoms, 160 k-points, 9 steps): 21 s on 16 vCPUs (AMD EPYC).", "r²SCAN+rVV10 single point with band energies (10 atoms, 180 k-points, bands at 112 k-points): 16 s on 16 vCPUs (AMD EPYC).", "r²SCAN+rVV10 single point with density of states (10 atoms, 81 k-points, 648-point k-mesh for the density of states): 14 s on 16 vCPUs (AMD EPYC).", "r²SCAN+rVV10+SOC single point with density of states (10 atoms, 81 k-points, 648-point k-mesh for the density of states): 32 s on 16 vCPUs (AMD EPYC).", "Together these used 53 vCPU-minutes."]}}